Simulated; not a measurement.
{"formula": "Ba6Rh2AsBr3", "space_group": "C2/m", "property": "Bader charges", "method": {"name": "r²SCAN+rVV10, with Bader's analysis of the density", "program": "our DFT code", "known_error": "In our tests on over 100 crystals, our DFT code's and VASP's mean charges of an element differed by 0.01 e in the median, and by about 0.3 e at most, in perchlorates, where our DFT code's match a calculation with all the electrons."}, "notes": ["A Bader charge is not an oxidation state: in a salt it's usually smaller, and in an alloy it also counts how the atoms share the space.", "Our own script averages the atoms' charges, and gives any maximum of the density on a bond between two like atoms of a non-metal or metalloid to those atoms.", "The remaining notes are on the crystal's structure and ground state.", "In our tests on compounds of Rh, Ir, Pd, Pt or Au with oxygen or a halogen, the gap in r²SCAN+rVV10 was typically 30 to 50% narrower than HSE06's, which may itself be too wide."], "values": {"mean_charges_e": {"Ba": 1.25, "Rh": -1.6, "As": -1.78, "Br": -0.85}, "mean_basin_volumes_Å3": {"Ba": 29.6, "Rh": 38.4, "As": 43.8, "Br": 42.7}}, "structure": {"cell": {"a": 7.923, "b": 13.724, "c": 8.273, "beta": 108.65}, "sites": [["Ba", "4i", 0.2747, 0, 0.7894], ["Ba", "8j", 0.2428, 0.1726, 0.2106], ["Rh", "4g", 0, 0.333, 0], ["As", "2a", 0, 0, 0], ["Br", "2d", 0, 0.5, 0.5], ["Br", "4h", 0, 0.1642, 0.5]], "relaxed_in": "r²SCAN+rVV10", "starting_structure": "a calculated one from the Alexandria database"}, "ground_state": {"method": "r²SCAN+rVV10", "program": "our DFT code", "energy_above_hull_meV_per_atom": 2, "magnetic_order": "none"}, "run_times": {"this_property": ["Our DFT code, r²SCAN+rVV10 single point with Bader charges (12 atoms, 100 k-points): 8 s on 16 vCPUs (AMD EPYC)."]}}